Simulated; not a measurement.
{"formula": "TaWB", "space_group": "Cmcm", "property": "orbital make-up of the electronic states", "method": {"name": "r²SCAN, with Löwdin's projections of the states", "program": "our DFT code", "known_error": "In our tests on 61 crystals, our DFT code and VASP agreed within 0.05 eV on a centre and 1 point on a share nine times in ten, but another choice of orbitals often changes a share by 10 to 60% of itself, and typically moves a centre by 0.1 eV, or by 0.3 for an early metal's d and 0.7 for a metal's p."}, "notes": ["Our DFT code projects the states on free atoms' orbitals, made orthogonal by Löwdin's method, and our own script averages over energy, so counts and shares are approximate.", "A shell's centre is the mean energy of the middle 80% of its filled states, over all its element's atoms, and its marks are the means around their 10% and 90% points. Its count includes its share of the bonds, so a formally empty shell has one too.", "Energies are from the Fermi level, and states are counted down to −17 eV. A shell may have gaps between its marks, so its centre is a mean and needn't be a level. Weight in a distant band can pull a mark far out, and the centre too.", "Densities of states are of both spins, and are converged to about 5%, except beside narrow peaks and in dips. Those at the Fermi level are averaged over about 0.1 eV, so beside a steep edge they take in its tail.", "The rest of the states lies in shells that aren't named, such as most elements' outer s, or in no orbital, as between the atoms. Most metals' empty p shells aren't projected on, so their neighbours' counts and shares take in part of that weight.", "These states are calculated without spin–orbit coupling, which would split Ta 5d and W 5d."], "structure": {"cell": {"a": 3.253, "b": 14.91, "c": 3.17}, "sites": [["Ta", "4c", 0, 0.0858, 0.25], ["W", "4c", 0, 0.2997, 0.25], ["B", "4c", 0, 0.4649, 0.25]], "relaxed_in": "r²SCAN", "starting_structure": "a calculated one from the Alexandria database"}, "values": {"filled_shells": {"Ta 5d": {"electrons_per_atom": 3.9, "centre_eV": -3.55, "lower_mark_eV": -7.6, "upper_mark_eV": -1.2}, "W 5d": {"electrons_per_atom": 4.9, "centre_eV": -2.99, "lower_mark_eV": -5.2, "upper_mark_eV": -1.2}, "B 2p": {"electrons_per_atom": 2.6, "centre_eV": -4.99, "lower_mark_eV": -9.1, "upper_mark_eV": -2.2}}, "states_at_the_fermi_level_per_eV_per_atom": 0.29, "mean_states_per_eV_per_atom_in_ranges_from_the_fermi_level": {"−1.5 to 0 eV": 0.33, "−0.3 to 0 eV": 0.24, "0 to 0.3 eV": 0.3, "0 to 1.5 eV": 0.39}, "shares_at_the_fermi_level_percent": {"W 5d": 46, "Ta 5d": 43, "B 2p": 7, "the rest": 4}, "states_at_the_fermi_level_per_eV_per_atom_of_its_element": {"Ta 5d": 0.37, "W 5d": 0.4, "B 2p": 0.062}}, "ground_state": {"method": "r²SCAN", "program": "our DFT code", "energy_above_hull_meV_per_atom": 21, "magnetic_order": "none"}, "notes_on_the_results": {"notes": ["Within 1.5 eV of the Fermi level the density of states, per eV and atom and averaged over about 0.1 eV, is highest (0.59) at the lower end of that range. Within 1.5 eV of the Fermi level it is lowest (0.13) at −0.45 eV.", "The remaining notes are on the crystal's structure and ground state.", "Spin–orbit coupling takes the ground state's density of states at the Fermi level from 0.29 to 0.23 per eV per atom."]}, "run_times": {"this_property": ["Our DFT code, r²SCAN single point with density of states (6 atoms, 11×11×11 k-mesh, 21×21×21 k-mesh for the density of states): 20 s on 16 vCPUs (AMD EPYC)."]}}